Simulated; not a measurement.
{"formula": "RuRh4Pd", "space_group": "P4/mmm", "property": "magnetic ground state among collinear orders", "method": {"name": "r²SCAN", "program": "dft", "known_error": "On metals with no moment on V to Ni or in an f shell in our tests, it told rightly whether a magnet has a net moment or is an antiferromagnet in 4 of 7, gave moments to 7 of 18 that have no magnetic order, and made weak magnets' moments several times too large. Its competing phases and elements may have used any of our builds. Put on one zero, their energies agreed within 0.13 meV per atom in nine of ten, but about one magnetic run in fifty ended in another state."}, "notes": ["The moments are spins alone, and a site's is that within a sphere whose radius is about 0.4 of its atom's shortest bond.", "A label such as Rh1 counts that element's sites, in the structure's order.", "The polarisation is averaged over about 0.1 eV."], "caution": "Some of these results are doubtful; see the notes after them.", "values": {"magnetic_order": "ferromagnetic", "kind_of_order_is_decided_in_this_method": false, "net_moment_μB_per_formula_unit": 0.77, "magnetisation_T": 0.11, "site_moments_μB": {"Ru": -0.11, "Rh1": 0.29, "Rh2": 0.07, "Pd": 0.18}, "spin_polarisation_at_fermi_level_percent": 0, "list_of_orders": [{"order": "parallel spins (0.1 μB on Pd)", "energy_meV_per_magnetic_atom": 0}, {"order": "spins opposed in all of the Rh1–Rh1 pairs at 3.96 Å and none at 7.56 Å (0.2 μB on Rh and no moment on Pd)", "energy_meV_per_magnetic_atom": 2.4}, {"order": "spins opposed in none of the Rh1–Rh1 pairs at 3.96 Å and all at 7.56 Å (0.2 μB on Rh and 0.1 μB on Pd)", "energy_meV_per_magnetic_atom": 2.4}, {"order": "no moments", "energy_meV_per_magnetic_atom": 2.8}]}, "structure": {"cell": {"a": 2.688, "c": 11.522}, "sites": [["Ru", "1a", 0, 0, 0], ["Rh", "2g", 0, 0, 0.328], ["Rh", "2h", 0.5, 0.5, 0.1624], ["Pd", "1d", 0.5, 0.5, 0.5]], "relaxed_in": "r²SCAN", "starting_structure": "a calculated one from the Alexandria database"}, "ground_state": {"method": "r²SCAN", "program": "dft", "energy_above_hull_meV_per_atom": 53}, "notes_on_the_results": {"notes": ["By their coarse meshes of k-points, the list's energies can be several meV off.", "The magnetic order is undecided, since the lowest states are too close to rank with confidence. One of them has opposed spins and no net moment, and the values are for another. DFT often gives a metal weak moments that the real one lacks, so this one's may not be real.", "This is the lowest state found from 13 collinear starts. The list's distances and energies, per magnetic atom, are from rougher runs with fewer k-points, on the structure relaxed from parallel spins. With the full k-points, and relaxed only where that promised a gain, the best other state (spins opposed in none of the pairs at 3.96 Å and all at 7.56 Å) lies 0.2 meV per magnetic atom higher. The atoms that count as magnetic here are half of the Rh and all of the Pd."]}}